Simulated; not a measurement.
{"formula": "Y6Fe2Ge", "space_group": "Immm", "property": "Bader charges", "method": {"name": "r²SCAN, with Bader's analysis of the density", "program": "our DFT code", "known_error": "In our tests on over 100 crystals, our DFT code's and VASP's mean charges of an element differed by 0.01 e in the median, and by about 0.3 e at most, in perchlorates, where our DFT code's match a calculation with all the electrons."}, "notes": ["Sites are numbered by element in the order of the structure's list, and are given only where an element's atoms differ by 0.05 e or more.", "A Bader charge is not an oxidation state: in a salt it's usually smaller, and in an alloy it also counts how the atoms share the space.", "Our own script averages the atoms' charges, and gives any maximum of the density on a bond between two like atoms of a non-metal or metalloid to those atoms.", "Electrons between the atoms, as in an electride, count as an atom's unless the density has a maximum there.", "The remaining notes are on the crystal's structure and ground state.", "r²SCAN puts the magnetic metals Cr, Fe and Co too low in energy beside many of their compounds, so one that has been made can seem unstable, most of all where that element is among its competing phases.", "r²SCAN can give a metal moments that are too large, or that the real one lacks, and can choose the wrong order."], "structure": {"cell": {"a": 9.565, "b": 9.621, "c": 9.92}, "sites": [["Y", "8l", 0, 0.2984, 0.2385], ["Y", "8m", 0.2008, 0, 0.1818], ["Y", "8n", 0.2709, 0.32, 0], ["Fe", "4g", 0, 0.1201, 0], ["Fe", "4i", 0, 0, 0.3911], ["Ge", "2b", 0, 0.5, 0.5], ["Ge", "2d", 0.5, 0, 0.5]], "relaxed_in": "r²SCAN", "starting_structure": "a guess, made by putting other elements into a known structure and scaling its cell"}, "values": {"mean_charges_e": {"Y": 1.05, "Fe": -1.96, "Ge": -2.4}, "charges_of_unlike_sites_e": {"Y1": 0.84, "Y2": 1.14, "Y3": 1.18, "Fe1": -1.89, "Fe2": -2.03, "Ge1": -2.35, "Ge2": -2.45}, "mean_basin_volumes_Å3": {"Y": 21.8, "Fe": 28.3, "Ge": 40.6}}, "ground_state": {"method": "r²SCAN", "program": "our DFT code", "energy_above_hull_meV_per_atom": 117, "magnetic_order": "antiferromagnetic"}, "run_times": {"this_property": ["Our DFT code, r²SCAN single point with Bader charges (36 atoms, 96 k-points, spin-polarised): 3.0 min on 16 vCPUs (AMD EPYC)."]}}